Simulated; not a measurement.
{"formula": "Cu6TaVSe8", "space_group": "P-4m2", "property": "band gap under pressure", "method": {"name": "r²SCAN, from cells of slightly less and more volume with the shape and atoms relaxed, at 0 K", "program": "dft", "known_error": "In our tests of r²SCAN on nine mostly stiff crystals without moments, the gap's dE/d ln V was on average 1.0 eV from the measured one and its dE/dP 7 meV per GPa, though a soft crystal's error per GPa can be many times that."}, "notes": ["The slopes leave out spin–orbit coupling, which can change them.", "The remaining notes are on the crystal's structure and ground state.", "r²SCAN puts Cu's and Ag's filled d levels too high, so such a compound's gap is typically 0.6 to 1.1 eV too narrow, and can close."], "caution": "Some of these results are doubtful; see the notes after them.", "values": {"gap_slope_with_pressure_meV_per_GPa": 10.4, "gap_slope_with_log_volume_eV": -0.4, "least_direct_gap_slope_with_log_volume_eV": null, "hydrostatic_bulk_modulus_GPa": 38.8}, "structure": {"cell": {"a": 7.95, "c": 5.623}, "sites": [["Cu", "1a", 0, 0, 0], ["Cu", "1b", 0.5, 0.5, 0], ["Cu", "4i", 0.2479, 0.2479, 0.5], ["Ta", "1c", 0.5, 0.5, 0.5], ["V", "1d", 0, 0, 0.5], ["Se", "4j", 0.2406, 0, 0.2583], ["Se", "4k", 0.2486, 0.5, 0.2498]], "relaxed_in": "r²SCAN", "starting_structure": "a calculated one from the Materials Project"}, "ground_state": {"method": "r²SCAN", "program": "dft", "energy_above_hull_meV_per_atom": 0, "band_gap_eV": 1.1, "band_gap_with_spin_orbit_eV": 1.08, "magnetic_order": "none"}, "notes_on_the_results": {"notes": ["With 2% less and more volume (steps of 0.02 in ln V), and the shape and atoms relaxed, the pressure changes by +0.81 and −0.74 GPa, which is a bulk modulus of 38.8 GPa. Each 1% of volume changes a by 0.33% and c by 0.33%.", "The r²SCAN gap changes by +7 meV when squeezed and by −9 meV when stretched, so dE/d ln V is −0.40 eV and dE/dP is 10.4 meV per GPa.", "The least direct gap is given no slope, since the cell folds the bands of a smaller one.", "A slope of under 1 eV in the volume is within the method's error, so even its sign is unsure."]}, "run_times": {"this_property": ["r²SCAN relaxation in a fixed cell, 5 runs (16 atoms, 175 k-points): from 27 s (1 step) to 54 s (3 steps) on 16 vCPUs (Intel Xeon), summing to 3.1 min.", "r²SCAN single point with band energies, 3 runs (16 atoms, 24 k-points): from 35 s (bands at 23 k-points) to 47 s (bands at 36 k-points) on 4 vCPUs (Intel Xeon), summing to 2.0 min.", "Together these used 57 vCPU-minutes."]}}